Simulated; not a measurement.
{"formula": "Ni", "space_group": "Fm-3m", "property": "surface energy and work function", "of": {"face": "(1 1 1)", "termination": "Ni, with Ni at 2.01 Å beneath it as cut"}, "method": {"name": "r²SCAN on a slab", "program": "dft", "known_error": "In our r²SCAN tests on four faces of Fe and Ni, work functions were 0.25 to 1.0 eV too low, and Fe's mean surface energy matched measurement; other magnets' are untested."}, "notes": ["The slab was started in the crystal's magnetic order, and no other was tried at the face.", "The surface stress is rough: in our test on one face of a metal, it went from 0.8 to 1.9 N/m with the mesh and the thickness.", "The moments are sizes, for each element's outermost atoms, however deep those lie. Each is within a sphere whose radius is about 0.4 of its atom's shortest bond, so a change in that bond at the face changes the value by that alone.", "The cut breaks 57.3 Ni–Ni (2.46 Å) bonds per nm², for the two new faces together.", "The slab is bare and stoichiometric. A learned potential (PET-OMat) chose its cut and starting positions, from which r²SCAN relaxed it. A reconstruction may have been missed, and no other thickness was tried.", "The remaining notes are on the crystal's structure and ground state.", "r²SCAN can give a metal moments that are too large, or that the real one lacks, and can choose the wrong order."], "caution": "The crystal's structure or ground state is in some doubt; see the notes after the results.", "structure": {"cell": {"a": 3.478}, "sites": [["Ni", "4a", 0, 0, 0]], "relaxed_in": "r²SCAN", "starting_structure": "a calculated one from the Open Quantum Materials Database", "slab": {"atoms": 24, "thickness_A": 12.0, "surface_cell": {"a": 2.46, "b": 8.52, "gamma": 90.0}}}, "values": {"surface_energy_J_per_m2": 2.13, "work_function_eV": 4.89, "tensile_surface_stress_averaged_over_directions_N_per_m": 2.1, "outer_atoms_move_out_from_slab_middle_A": {"Ni": -0.02}, "moment_within_spheres_of_topmost_atoms_μB": {"Ni": 0.86}, "their_moment_within_spheres_in_the_crystal_μB": {"Ni": 0.81}}, "measured": ["The measured work function is 5.15 ± 0.1 eV, at room temperature, by photoelectric yield, on a polycrystalline film (Eastman, Physical Review B, 1970).", "The measured work function is 5.22 eV, of the clean (100) face, by photoelectric measurement, on a single crystal (Farnsworth and Madden, Journal of Applied Physics, 1961).", "The measured work function is 5.36 eV, on the (111) face, on a single crystal (quoted by Tran et al., arXiv:1902.07811, 2019).", "A measured value depends on the face, and on how clean and flat the surface was.", "Measured on Ni (Fm-3m): mean surface energy 1.9 J/m².", "Measured on Ni (Fm-3m): mean surface energy 1.94 J/m² (at melting point, in vacuum, zero creep).", "Measured on Ni (Fm-3m): mean surface energy 2.28 J/m² (crystal-vapor).", "Measured: work function 5.2 eV ((111) face).", "Measured: work function 5.24 eV (single crystal, (111) face, recommended from several methods)."], "ground_state": {"method": "r²SCAN", "program": "dft", "energy_above_hull_meV_per_atom": 0, "magnetic_order": "ferromagnetic"}, "notes_on_the_results": {"notes": ["The remaining notes are on the crystal's structure and ground state.", "The crystal's relaxation began in space group Im-3m with 1 atom in the primitive cell, and didn't keep that symmetry.", "Only estimates put some other structures of this formula higher, so one may still be lower. They rest partly on a stored DFT result in the DFT code's r²SCAN, and partly on a structure that a learned potential relaxed, and DFT didn't."]}, "run_times": {"this_property": ["The learned potential PET-OMat, first guess at the structure, which DFT may not use (4 atoms): 7 s on 4 vCPUs (AMD EPYC).", "The learned potential PET-OMat, screening and relaxations of candidate slabs, 3 runs (at most 96 atoms): from 18 s (1 face) to 50 s (7 faces) on 16 vCPUs (AMD EPYC), summing to 99 s.", "r²SCAN relaxation in a fixed cell, 4 runs (spin-polarised, cell with vacuum): from 23 s (8 atoms, 225 k-points, 4 steps) to 86 s (20 atoms, 90 k-points, 9 steps) on 16 vCPUs (AMD EPYC), summing to 3.2 min.", "r²SCAN single point, 3 runs (spin-polarised, cell with vacuum): from 42 s (20 atoms, 176 k-points) to 94 s (24 atoms, 154 k-points) on 16 vCPUs (AMD EPYC), summing to 3.6 min.", "r²SCAN single point, 4 runs (spin-polarised): from 34 s (4 atoms, 4,840 k-points) to 83 s (4 atoms, 5,082 k-points) on 4 vCPUs (AMD EPYC), summing to 3.6 min.", "Together these used 2.5 vCPU-hours.", "These runs were for 4 cuts of its faces together."]}}